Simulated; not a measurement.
{"formula": "Na4Fe2(PO4)3", "space_group": "R-3c", "property": "orbital make-up of the electronic states", "method": {"name": "r²SCAN+U (U = 2.5 eV on Fe), with Löwdin's projections of the states", "program": "our DFT code", "known_error": "In our tests on eleven compounds of Cr to Ni, VASP's U, which acts on other orbitals than our DFT code's, gave the d states 1 to 9 points more of the valence edge, in one made the lowest empty state another band's, and moved the d states' centre up by up to 0.4 eV and the anion's p down by up to 0.6 in the five where those were compared, while another choice of orbitals often changes a share by 10 to 60% of itself."}, "notes": ["Our DFT code projects the states on free atoms' orbitals, made orthogonal by Löwdin's method, and our own script averages over energy, so counts and shares are approximate.", "A shell's centre is the mean energy of the middle 80% of its filled states, over all its element's atoms, and its marks are the means around their 10% and 90% points. Its count includes its share of the bonds, so a formally empty shell has one too.", "What a shell has below the lowest energy that is counted, as in the 2s bands of N, O and F, is left out, so its count can be short.", "Energies are from the valence-band top, and states are counted down to −12 eV. A shell may have gaps between its marks, so its centre is a mean and needn't be a level. Weight in a distant band can pull a mark far out, and the centre too.", "The U lowers the filled states of the shell that it acts on and raises the empty ones, so these figures depend on its size.", "The shares of the highest filled and the lowest empty state are means over any states that are degenerate with them. Those within 0.3 eV can differ, since a flatter band nearby can outweigh that state.", "The rest of the states lies in shells that aren't named, such as most elements' outer s, or in no orbital, as between the atoms. Most metals' empty p shells aren't projected on, so their neighbours' counts and shares take in part of that weight.", "The remaining notes are on the crystal's structure and ground state.", "In our tests on oxides, the gap in r²SCAN with a U missed measured ones by 0.5 eV on average, and was about as often too wide as too narrow.", "r²SCAN+U can choose the wrong magnetic order, or give one to a crystal that really has none."], "caution": "The crystal's structure or ground state is in some doubt; see the notes after the results.", "values": {"filled_shells": {"Fe 3d": {"electrons_per_atom": 5.9, "centre_eV": -5.73, "lower_mark_eV": -8.2, "upper_mark_eV": -1.6}, "P 3p": {"electrons_per_atom": 1.1, "centre_eV": -6.92, "lower_mark_eV": -8.3, "upper_mark_eV": -4.6}, "O 2p": {"electrons_per_atom": 5.1, "centre_eV": -4.67, "lower_mark_eV": -8.3, "upper_mark_eV": -2.4}}, "shares_within_0.3_eV_of_the_valence_band_top_percent": {"Fe 3d": 93, "O 2p": 4, "the rest": 2}, "shares_within_0.3_eV_of_the_conduction_band_bottom_percent": {"Fe 3d": 90, "O 2p": 8, "the rest": 2}, "shares_of_the_highest_filled_state_percent": {"Fe 3d": 93, "O 2p": 4, "the rest": 2}, "shares_of_the_lowest_empty_state_percent": {"Fe 3d": 91, "O 2p": 7, "the rest": 2}}, "structure": {"cell": {"a": 8.972, "c": 21.062}, "sites": [["Na", "6b", 0, 0, 0], ["Na", "18e", 0.3647, 0, 0.25], ["Fe", "12c", 0, 0, 0.1489], ["P", "18e", 0.7011, 0, 0.25], ["O", "36f", 0.0101, 0.2061, 0.6903], ["O", "36f", 0.016, 0.1873, 0.4172]], "relaxed_in": "r²SCAN+U (U = 2.5 eV on Fe)", "starting_structure": "a measured one from the Crystallography Open Database"}, "ground_state": {"method": "r²SCAN+U", "program": "our DFT code", "energy_above_hull_meV_per_atom": 14, "magnetic_order": "antiferromagnetic"}, "notes_on_the_results": {"notes": ["The remaining notes are on the crystal's structure and ground state.", "The electrons with a U may settle in several states, and this is the lowest that a search found in this cell."]}, "run_times": {"this_property": ["Our DFT code, r²SCAN+U single point with density of states (42 atoms, 4×4×4 k-mesh, 8×8×8 k-mesh for the density of states, spin-polarised): 4.0 min on 16 vCPUs (AMD EPYC)."]}}